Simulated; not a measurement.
{"formula": "FeS2", "space_group": "Pnnm", "property": "phonon spectrum", "method": {"name": "harmonic phonons by finite displacements in r²SCAN", "program": "The DFT code for the forces and phonopy 4.13 for the interpolation, with our own scripts for the force constants and sums", "known_error": "In our tests of r²SCAN on insulators without moments, the highest optical frequency at Γ, without any longitudinal shift, was typically 1.3% from the measured one (91 crystals) and the entropy at 298 K 1.2% (62), with nine in ten within about 6 and 4%, but one soft polar mode was 30% too low."}, "notes": ["The force constants are from frozen waves at 10 distinct wavevectors, on a superlattice that is at least 10 Å across.", "The LO–TO splitting is from Born charges and ε∞ found by perturbation theory with r²SCAN.", "The sums over the modes are given whether or not the crystal survives to each temperature, and leave out anharmonicity and thermal expansion.", "An instability between the calculated wavevectors could be missed, as could a weak one to a uniform strain.", "The Debye temperature is that of a Debye spectrum with the same mean frequency, and can lie far from the usual one, which rests on the sound waves.", "The dispersion's lines are in the reciprocal axes of the conventional cell, and run from Γ up to the wave that doubles the primitive cell. A point with * is interpolated, which is least sure for the lowest branches, and can make a real mode imaginary. At ζ = 0 the longitudinal modes have their shift for that direction.", "Wavevectors q are in the reciprocal axes of the conventional cell.", "The remaining notes are on the crystal's structure and ground state.", "The gap in r²SCAN is typically 20 to 30% too narrow, by our tests."], "values": {"has_imaginary_modes": false, "highest_frequency_cm-1": 460, "optical_frequencies_at_gamma_cm-1": [212, 257, 292, 327, 330, 331, 332, 367, 373, 383, 393, 406, 408, 410, 458], "frequencies_at_zone_boundary_cm-1": {"q = (0, 1/2, 0)": [137, 137, 156, 156, 246, 246, 338, 338, 342, 342, 377, 377, 378, 378, 403, 403, 454, 454], "q = (1/2, 0, 0)": [170, 170, 185, 185, 257, 257, 298, 298, 318, 318, 384, 384, 396, 396, 404, 404, 449, 449], "q = (1/2, 1/2, 0)": [178, 178, 225, 225, 266, 266, 268, 268, 299, 299, 391, 391, 403, 403, 407, 407, 445, 445], "q = (1/2, 0, 1/2)": [210, 210, 235, 235, 301, 301, 330, 330, 350, 350, 378, 378, 384, 384, 384, 384, 411, 411], "q = (0, 0, 1/2)": [225, 225, 250, 250, 299, 299, 316, 316, 339, 339, 359, 359, 383, 383, 395, 395, 425, 425], "q = (1/2, 1/2, 1/2)": [231, 231, 277, 277, 285, 285, 300, 300, 327, 327, 358, 358, 389, 389, 399, 399, 429, 429], "q = (0, 1/2, 1/2)": [249, 249, 264, 264, 277, 277, 318, 318, 326, 326, 386, 386, 393, 393, 393, 393, 408, 408]}, "dispersion_cm-1": {"(ζ, 0, 0)": {"ζ = 0": [0, 0, 0, 212, 257, 296, 327, 330, 331, 332, 367, 373, 393, 406, 408, 410, 419, 458], "ζ = 1/8*": [50, 53, 76, 211, 261, 283, 323, 326, 326, 329, 368, 387, 393, 399, 409, 416, 419, 456], "ζ = 1/4*": [96, 103, 147, 205, 254, 270, 314, 315, 323, 324, 375, 388, 393, 405, 409, 415, 423, 453], "ζ = 3/8*": [137, 147, 192, 202, 228, 275, 301, 305, 318, 320, 384, 385, 389, 405, 406, 406, 438, 453], "ζ = 1/2": [170, 170, 185, 185, 257, 257, 298, 298, 318, 318, 384, 384, 396, 396, 404, 404, 449, 449]}, "(0, ζ, 0)": {"ζ = 0": [0, 0, 0, 212, 257, 292, 327, 330, 332, 335, 367, 373, 383, 393, 408, 410, 456, 458], "ζ = 1/8*": [35, 43, 71, 206, 246, 292, 328, 328, 335, 345, 366, 372, 378, 395, 405, 409, 454, 459], "ζ = 1/4*": [70, 85, 136, 190, 222, 289, 328, 332, 341, 360, 365, 365, 373, 399, 401, 405, 451, 460], "ζ = 3/8*": [104, 123, 166, 179, 209, 275, 331, 337, 345, 350, 368, 371, 376, 389, 402, 405, 450, 459], "ζ = 1/2": [137, 137, 156, 156, 246, 246, 338, 338, 342, 342, 377, 377, 378, 378, 403, 403, 454, 454]}, "(0, 0, ζ)": {"ζ = 0": [0, 0, 0, 212, 257, 292, 327, 330, 331, 332, 367, 373, 383, 393, 406, 410, 434, 458], "ζ = 1/8*": [57, 71, 99, 231, 264, 292, 310, 333, 333, 346, 364, 368, 383, 393, 403, 409, 435, 452], "ζ = 1/4*": [116, 140, 187, 272, 282, 289, 294, 333, 341, 347, 356, 359, 390, 393, 396, 403, 432, 440], "ζ = 3/8*": [174, 200, 255, 273, 275, 303, 306, 322, 338, 349, 350, 356, 389, 393, 394, 395, 426, 430], "ζ = 1/2": [225, 225, 250, 250, 299, 299, 316, 316, 339, 339, 359, 359, 383, 383, 395, 395, 425, 425]}}, "density_of_states": {"bin_width_cm-1": 25, "percent_of_modes": [0, 0, 0, 0, 1, 1, 2, 4, 5, 6, 8, 8, 10, 9, 8, 17, 11, 8, 1]}, "mean_frequency_cm-1": 324, "mean_frequency_by_element_cm-1": {"Fe": 288, "S": 342}, "debye_temperature_of_the_mean_frequency_K": 622, "widest_gap_cm-1": 0, "zero_point_energy_meV_per_atom": 60.3, "vibrational_free_energy_meV_per_atom": {"50 K": 60, "100 K": 60, "200 K": 53, "298 K": 39, "600 K": -42, "1000 K": -206}, "vibrational_entropy_J_per_K_mol_atoms": {"50 K": 0.3, "100 K": 2.3, "200 K": 10.0, "298 K": 17.4, "600 K": 32.9, "1000 K": 45.3}, "isochoric_heat_capacity_J_per_K_mol_atoms": {"50 K": 0.9, "100 K": 6.2, "200 K": 16.1, "298 K": 20.3, "600 K": 23.7, "1000 K": 24.5}, "isochoric_specific_heat_at_298_K_J_per_g_K": 0.507, "mean_on_site_force_constant_N_per_m": {"Fe": 296, "S": 232}, "rms_displacement_along_one_axis_at_298_K_Å": {"Fe": 0.05, "S": 0.056}, "rms_displacement_along_one_axis_at_0_K_Å": {"Fe": 0.034, "S": 0.041}, "rms_displacement_by_axis_at_298_K_Å": {"Fe": {"a": 0.05, "b": 0.049, "c": 0.052}, "S": {"a": 0.056, "b": 0.054, "c": 0.057}}}, "measured": ["The measured heat capacity is 20.81 J/(K·mol of atoms), at 298 K (assessed by Robie and Hemingway, U.S. Geological Survey Bulletin 2131, 1995).", "The measured standard entropy is 17.97 J/(K·mol of atoms), at 298 K (assessed by Robie and Hemingway, U.S. Geological Survey Bulletin 2131, 1995).", "The measured highest zone-centre phonon that isn't an LO mode is 455 cm⁻¹ (quoted by Gudelli et al., arXiv:1311.1572, 2013).", "A measured heat capacity is at constant pressure, and so tends to lie above one at constant volume. It also includes any share of the spins and of the conduction electrons.", "A measured entropy includes any share of the spins and of the conduction electrons, and what expansion adds, which a value at a fixed volume leaves out.", "A measured frequency includes anharmonicity, which a harmonic one leaves out, and a mode that the measurement doesn't see can lie higher.", "Measured on FeS2 (cubic, Pa-3): Debye temperature 630 K (calorimetric).", "Measured on FeS2 (pyrite, Pa-3): Debye temperature 645 K (calorimetric).", "Measured on FeS2 (phase not stated): Debye temperature 630 K (calorimetric, fit at T near theta/2).", "Measured: heat capacity 62 J/(mol K) (marcasite).", "Measured: highest zone-centre phonon 455 cm⁻¹ (Raman scattering).", "Measured: standard entropy 53.9 J/(mol K) (marcasite, 298 K)."], "structure": {"cell": {"a": 4.431, "b": 5.401, "c": 3.379}, "sites": [["Fe", "2a", 0, 0, 0], ["S", "4g", 0.201, 0.3778, 0]], "relaxed_in": "r²SCAN", "starting_structure": "a measured one from the Crystallography Open Database"}, "ground_state": {"method": "r²SCAN", "program": "dft", "energy_above_hull_meV_per_atom": 0, "magnetic_order": "none"}, "notes_on_the_results": {"notes": ["The optical frequencies at Γ are without the shift of the longitudinal modes, which takes none above the highest.", "The zone's boundary is listed only where a wave doubles the cell. The softest mode there has 54% of its kinetic energy on Fe and 46% on S, and moves the atoms mostly along c. Fe moves furthest.", "The spectrum has no gap wider than 6 cm⁻¹."]}, "run_times": {"this_property": ["r²SCAN single point, 9 runs (6 atoms, 384 k-points): 26 to 52 s each on 4 vCPUs (Intel Xeon), summing to 6.1 min.", "r²SCAN single point, 32 runs: from 10 s (12 atoms, 192 k-points) to 65 s (24 atoms, 96 k-points) on 16 vCPUs (Intel Xeon), summing to 15 min.", "r²SCAN DFPT permittivity and Born charges with their ground state (6 atoms, 200 k-points, further k-points of its own for the field's response): 24 s on 4 vCPUs (Intel Xeon).", "phonopy, phonon spectrum and thermal properties from given force constants (6 atoms): 2 s on 4 vCPUs (AMD EPYC).", "phonopy, phonon density of states from given force constants (6 atoms): 2 s on 4 vCPUs (AMD EPYC).", "phonopy, phonon dispersion from given force constants (6 atoms): 2 s on 4 vCPUs (AMD EPYC).", "Together these used 4.5 vCPU-hours."]}}